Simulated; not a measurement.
{"formula": "Rb2Cu2TiS4", "space_group": "P4_2/mcm", "property": "the gap in a hybrid made for molecules, with unscreened exchange at long range", "method": {"name": "a long-range corrected hybrid, starting from the crystal as relaxed in r²SCAN", "program": "dft", "settings": {"hybrid": "CAM-B3LYP"}, "run_in": "CAM-B3LYP", "as_run": ["The DFT code calculated the crystal as relaxed in r²SCAN, with no atom moved, in CAM-B3LYP, which has 19% exact exchange at short range and 65% at long range, with parameters fitted to molecules."], "in_general": "CAM-B3LYP (Yanai et al., 2004) and LC-ωPBE (Vydrov and Scuseria, 2006) lack a crystal's screening. Spin–orbit coupling and zero-point motion are left out. Allowing for those, in our tests CAM-B3LYP's gaps were 1 to 3 eV too wide in semiconductors and main-group oxides, and LC-ωPBE's 4 to 5, reaching 5 and 7 with partly filled d shells. CAM-B3LYP was within about 1 eV in alkali halides and alkaline-earth fluorides. The DFT code gives the levels and the moments. Our own scripts find the band edges, taking levels between the k-mesh's points from a like hybrid of shorter range."}, "notes": ["The DFT code calculated the crystal as relaxed in r²SCAN, with no atom moved, in CAM-B3LYP, which has 19% exact exchange at short range and 65% at long range, with parameters fitted to molecules."], "structure": {"cell": {"a": 5.591, "c": 13.294}, "sites": [["Rb", "4i", 0.2611, 0.2611, 0], ["Cu", "4e", 0, 0.5, 0.25], ["Ti", "2b", 0, 0, 0.25], ["S", "8o", 0.2387, 0.2387, 0.3454]], "relaxed_in": "r²SCAN", "starting_structure": "a measured one from the Crystallography Open Database"}, "values": {"band_gap_by_CAM-B3LYP_in_eV": 5.36}, "notes_on_the_results": {"notes": ["Band gap (CAM-B3LYP): 5.36 eV, indirect, from M to Γ. The least direct gap is 5.85 eV, at X. r²SCAN's own gap is 1.85 eV, and its least direct gap is 2.11 eV."]}, "run_times": {"this_calculation": ["CAM-B3LYP single point (18 atoms, 32 k-points): 59 s on 16 vCPUs (AMD EPYC).", "The DFT code, double-range-separated hybrid single point with band energies (18 atoms, 32 k-points, bands at 1 k-point): 65 s on 16 vCPUs (AMD EPYC).", "Together these used 33 vCPU-minutes."]}}